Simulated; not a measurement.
{"formula": "Ti2GeC", "space_group": "P6_3/mmc", "property": "relaxed structure and ground state", "method": {"name": "r²SCAN+D3", "program": "dft", "in_general": "The crystal is relaxed with density functional theory in a plane-wave PAW code, using r²SCAN+D3, with spin. That is r²SCAN, a meta-GGA functional, with the D3(BJ) correction for dispersion forces. DFT starts from a learned potential's guess (PET-MAD or PET-OMat) where that lies near the starting structure, and from the starting structure too where the guess goes far. A few collinear magnetic orders are tried wherever a moment survives, and the relaxation keeps the starting symmetry unless such an order lowers it. All this is at 0 K, for perfectly ordered crystals, without zero-point energy, spin–orbit coupling or a Hubbard U. D3 adds an attraction between pairs of atoms, whose strength goes by their elements and their numbers of neighbours. It is used with Becke–Johnson damping and without its three-body term. D4 has one, but its pair terms differ too, since they depend on charges and have other fitted numbers. In the binding between layers, chains or molecules, that difference outweighed the triples in about half of 38 crystals that we compared. For some elements the pairs' strength can change abruptly with the number of neighbours, which put steps of up to 75 meV per atom in the energies of their measured crystals as we scaled the cells. Such steps turned up with Cr, Mn, Fe, Co, Ni, Ge, Mo, Tc, Ru, Pd, In, Sn, W, Re, Tl and Pb, though seldom with some of them."}, "notes": ["The dispersion term of r²SCAN+D3 can change abruptly with an atom's number of neighbours. As we scaled measured crystals' cells, this put steps of up to 5 meV per atom in the energies of some with Ge. We didn't check this crystal or its elements' references for such a step. One could make its cell and energy wrong."], "structure": {"cell": {"a": 3.066, "c": 12.849}, "sites": [["Ti", "4f", "1/3", "2/3", 0.5897], ["Ge", "2c", "1/3", "2/3", 0.25], ["C", "2a", 0, 0, 0]], "relaxed_in": "r²SCAN+D3", "starting_structure": "a calculated one from the Materials Project", "before_relaxation": {"space_group": "P6_3/mmc", "cell": {"a": 3.087, "c": 12.916}, "sites": [["Ti", "4f", "1/3", "2/3", 0.5893], ["Ge", "2c", "1/3", "2/3", 0.25], ["C", "2a", 0, 0, 0]]}}, "values": {"volume_Å3_per_atom": 13.08, "density_g_per_cm3": 5.73, "formation_energy_eV_per_atom": -0.915, "band_gap_eV": 0.0, "magnetic_order": "none"}, "notes_on_the_results": {"notes": ["Relaxed Ti₂GeC: space group P6_3/mmc, 8 atoms in the primitive cell, 13.08 Å³ per atom, 5.73 g/cm³", "Neighbours: Ti has 3 C at 2.11 Å, 3 Ge at 2.72 Å and 9 Ti (3 at 2.91 and 6 at 3.07 Å). Ge has 6 Ti at 2.72 Å and 6 Ge at 3.07 Å [anticuboctahedron]. C has 6 Ti at 2.11 Å [CTi₆ octahedron, angles 87 to 93°].", "Formation energy: −0.915 eV per atom, from ω-Ti (space group P6/mmm; r²SCAN+D3 puts this form 22 meV per atom lower than hcp Ti), Ge (space group Fd-3m) and graphite (space group P6_3/mmc).", "Magnetism: no moments. No lower state came from starting with parallel spins.", "Band gap (r²SCAN+D3): none, so it is a metal. The density of states at the Fermi level, averaged over about 0.1 eV, is 0.39 per eV per atom."]}, "run_times": {"this_calculation": ["r²SCAN+D3 single point, 5 runs (8 atoms): from 7 s (432 k-points, light settings) to 10 s (1,024 k-points) on 4 vCPUs (AMD EPYC), summing to 43 s.", "r²SCAN+D3 relaxation (8 atoms, 432 k-points, 6 steps): 16 s on 4 vCPUs (AMD EPYC).", "r²SCAN+D3 relaxation (8 atoms, 1,024 k-points, 4 steps): 6 s on 16 vCPUs (AMD EPYC).", "r²SCAN+D3 single point with band energies (8 atoms, 507 k-points, bands at 164 k-points): 17 s on 4 vCPUs (AMD EPYC).", "s-dftd3, D3 dispersion energies at several volumes (8 atoms): 1 s on 4 vCPUs (AMD EPYC).", "Together these used 6.7 vCPU-minutes."]}}